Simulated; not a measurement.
{"formula": "Rb2TiW3O12", "space_group": "C2", "property": "refractive index and optical absorption", "method": {"name": "r²SCAN by independent particles, moved to HSE06's gap, without excitons, local fields, phonons or spin–orbit coupling", "program": "dft", "known_error": "In our tests on 54 crystals with direct gaps over 1.2 eV, it missed the refractive index measured below the gap by 3% on average, while Abbe numbers were about a quarter too high, and absorption near the edge was often only half the measured."}, "notes": ["If p, d or f levels of W form a band edge, spin–orbit coupling mixes them, which can brighten a weak or forbidden transition, though not one that parity forbids.", "The onsets share the error of HSE06's gap. In our tests on 35 oxides of early transition metals to which it gave over 4 eV, HSE06's gap was always wider than the measured one, mostly an edge of absorption, by 1.0 eV on average.", "Coordinates of k are in the reciprocal axes of the conventional cell.", "The remaining notes are on the crystal's structure and ground state.", "In a wide-gap oxide of Ti, V, Nb, Ta, Mo or W, the gap in r²SCAN is typically 0 to 15% below the measured edge of absorption, by our tests."], "values": {"refractive_index_at_long_wavelengths": 2.09, "electronic_permittivity": 4.37, "refractive_index_at_589_nm": 2.17, "refractive_index_at_589_nm_by_polarisation": {"along b": 2.1, "at 52° from c": 2.16, "at 19° from a": 2.24}, "birefringence_at_long_wavelengths": 0.118, "birefringence_at_589_nm": 0.138, "abbe_number": 20, "onset_of_direct_absorption_at_1_per_μm_eV": 4.51, "onset_above_band_gap_eV": 0.21, "onset_of_direct_absorption_at_10_per_μm_eV": 4.79, "direct_absorption_at_589_nm_per_μm": 0, "efficiency_of_an_ideal_solar_cell_0.5_μm_thick_by_direct_absorption_percent": 0.0}, "structure": {"cell": {"a": 12.264, "b": 7.412, "c": 7.173, "beta": 123.64}, "sites": [["Rb", "4c", 0.136, 0, 0.377], ["Ti", "2a", 0, 0.571, 0], ["W", "2b", 0, 0.5191, 0.5], ["W", "4c", 0.2494, 0.2737, 0.0203], ["O", "4c", 0.0594, 0.5628, 0.3144], ["O", "4c", 0.1267, 0.361, 0.6862], ["O", "4c", 0.1306, 0.732, 0.6847], ["O", "4c", 0.1266, 0.3779, 0.0569], ["O", "4c", 0.1283, 0.7478, 0.0595], ["O", "4c", 0.1822, 0.0505, 0.9402]], "relaxed_in": "r²SCAN", "starting_structure": "a calculated one from the Materials Project"}, "ground_state": {"method": "r²SCAN", "program": "dft", "energy_above_hull_meV_per_atom": 0, "magnetic_order": "none"}, "notes_on_the_results": {"notes": ["Every transition is moved up by 1.00 eV, which makes the least direct gap 4.34 eV, as in HSE06. The band gap in HSE06 is 4.30 eV, and without phonons nothing is absorbed between the two.", "The transition across r²SCAN's least direct gap, at the zone-boundary point k = (1, 0, 0), is forbidden or nearly so: its Kane energy 2|p|²/m is under 0.01 eV. The first transition at that point whose mean Kane energy is 1 eV or more lies 0.83 eV higher.", "The polarisations' onsets lie close together: their spread, from where one reaches 1 per μm to where all do, is 0.07 eV.", "Up to 11 eV, the mean ε₂, smoothed by 0.1 eV, has peaks of 9.8 at 5.3 eV and 3.4 at 10.0 eV.", "Spin–orbit coupling, which is left out, narrows the band gap by 0.07 eV, but hardly changes the least direct one."]}, "run_times": {"this_property": ["HSE06 single point with band energies (18 atoms, 3×3×3 k-mesh, bands at 5 k-points): 44 s on 16 vCPUs (Intel Xeon).", "r²SCAN single point with independent-particle optics (18 atoms, 4×4×4 k-mesh, 149 bands, k·p interpolation between the k-points): 93 s on 4 vCPUs (Intel Xeon).", "r²SCAN single point with independent-particle optics (18 atoms, 4×4×4 k-mesh, 1 k-point for the optics, 50 empty bands): 42 s on 4 vCPUs (Intel Xeon).", "Together these used 21 vCPU-minutes."]}}